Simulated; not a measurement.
{"formula": "TiPd2Zn", "space_group": "Pmmn", "property": "orbital make-up of the electronic states", "method": {"name": "r²SCAN, with Löwdin's projections of the states", "program": "our DFT code", "known_error": "In our tests on 61 crystals, our DFT code and VASP agreed within 0.05 eV on a centre and 1 point on a share nine times in ten, but another choice of orbitals often changes a share by 10 to 60% of itself, and typically moves a centre by 0.1 eV, or by 0.3 for an early metal's d and 0.7 for a metal's p."}, "notes": ["Our DFT code projects the states on free atoms' orbitals, made orthogonal by Löwdin's method, and our own script averages over energy, so counts and shares are approximate.", "A shell's centre is the mean energy of the middle 80% of its filled states, over all its element's atoms, and its marks are the means around their 10% and 90% points. Its count includes its share of the bonds, so a formally empty shell has one too.", "In our tests against measurement (in arXiv:1505.05245 and arXiv:2007.11150), r²SCAN put the d states of Zn and Cd 1.6 to 3.2 eV too high.", "Energies are from the Fermi level, and states are counted down to −12 eV, or −17 for Ti 3d and Zn 3d. A shell may have gaps between its marks, so its centre is a mean and needn't be a level. Weight in a distant band can pull a mark far out, and the centre too.", "Densities of states are of both spins, and are converged to about 5%, except beside narrow peaks and in dips. Those at the Fermi level are averaged over about 0.1 eV, so beside a steep edge they take in its tail.", "The rest of the states lies in shells that aren't named, such as most elements' outer s, or in no orbital, as between the atoms. Most metals' empty p shells aren't projected on, so their neighbours' counts and shares take in part of that weight."], "caution": "The crystal's structure or ground state is in some doubt; see the notes after the results.", "values": {"filled_shells": {"Ti 3d": {"electrons_per_atom": 2.9, "centre_eV": -2.22, "lower_mark_eV": -5.3, "upper_mark_eV": -0.3}, "Pd 4d": {"electrons_per_atom": 9.3, "centre_eV": -3.74, "lower_mark_eV": -5.3, "upper_mark_eV": -2.2}, "Zn 3d": {"electrons_per_atom": 10.0, "centre_eV": -7.51, "lower_mark_eV": -7.6, "upper_mark_eV": -6.9}}, "states_at_the_fermi_level_per_eV_per_atom": 0.55, "mean_states_per_eV_per_atom_in_ranges_from_the_fermi_level": {"−1.5 to 0 eV": 0.48, "−0.3 to 0 eV": 0.51, "0 to 0.3 eV": 0.51, "0 to 1.5 eV": 1.0}, "shares_at_the_fermi_level_percent": {"Ti 3d": 55, "Pd 4d": 20, "the rest": 24}, "states_at_the_fermi_level_per_eV_per_atom_of_its_element": {"Ti 3d": 1.21, "Pd 4d": 0.22, "Zn 3d": 0.011}}, "structure": {"origin_choice": 2, "cell": {"a": 4.535, "b": 5.577, "c": 4.612}, "sites": [["Ti", "2a", 0.25, 0.25, 0.1752], ["Pd", "4e", 0.25, 0.5005, 0.6892], ["Zn", "2b", 0.25, 0.75, 0.1943]], "relaxed_in": "r²SCAN", "starting_structure": "a calculated one from the Alexandria database"}, "ground_state": {"method": "r²SCAN", "program": "our DFT code", "energy_above_hull_meV_per_atom": 9, "magnetic_order": "none"}, "notes_on_the_results": {"notes": ["Within 1.5 eV of the Fermi level the density of states, per eV and atom and averaged over about 0.1 eV, is highest (1.91) at +1.35 eV. Within 1.5 eV of the Fermi level it is lowest (0.39) at the lower end of that range.", "The remaining notes are on the crystal's structure and ground state.", "The crystal lies 9 meV per atom above another structure of this formula, one from Alexandria in space group I4/mmm."]}, "run_times": {"this_property": ["Our DFT code, r²SCAN single point with density of states (8 atoms, 448 k-points, 2,520-point k-mesh for the density of states): 25 s on 16 vCPUs (AMD EPYC)."]}}